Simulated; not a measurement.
{"formula": "Sr2Pd4Ge3P", "space_group": "P-4m2", "property": "orbital make-up of the electronic states", "method": {"name": "r²SCAN, with Löwdin's projections of the states", "program": "our DFT code", "known_error": "In our tests on 61 crystals, our DFT code and VASP agreed within 0.05 eV on a centre and 1 point on a share nine times in ten, but another choice of orbitals often changes a share by 10 to 60% of itself, and typically moves a centre by 0.1 eV, or by 0.3 for an early metal's d and 0.7 for a metal's p."}, "notes": ["Our DFT code projects the states on free atoms' orbitals, made orthogonal by Löwdin's method, and our own script averages over energy, so counts and shares are approximate.", "A shell's centre is the mean energy of the middle 80% of its filled states, over all its element's atoms, and its marks are the means around their 10% and 90% points. Its count includes its share of the bonds, so a formally empty shell has one too.", "Energies are from the Fermi level, and states are counted down to −12 eV, or −17 for Ge 4s, Ge 4p and P 3p. A shell may have gaps between its marks, so its centre is a mean and needn't be a level. Weight in a distant band can pull a mark far out, and the centre too.", "Densities of states are of both spins, and are converged to about 5%, except beside narrow peaks and in dips. Those at the Fermi level are averaged over about 0.1 eV, so beside a steep edge they take in its tail.", "The rest of the states lies in shells that aren't named, such as most elements' outer s, or in no orbital, as between the atoms. Most metals' empty p shells aren't projected on, so their neighbours' counts and shares take in part of that weight.", "The empty d shell of Sr is projected on for the shares, and not for the counts.", "The d shell of Sr is wide enough to take in part of the neighbours' states, so its weight at the Fermi level can be too high."], "structure": {"cell": {"a": 4.432, "c": 9.934}, "sites": [["Sr", "2g", 0, 0.5, 0.2587], ["Pd", "1a", 0, 0, 0], ["Pd", "1b", 0.5, 0.5, 0], ["Pd", "2g", 0, 0.5, 0.6186], ["Ge", "1c", 0.5, 0.5, 0.5], ["Ge", "2g", 0, 0.5, 0.8773], ["P", "1d", 0, 0, 0.5]], "relaxed_in": "r²SCAN", "starting_structure": "a calculated one from the Alexandria database"}, "values": {"filled_shells": {"Pd 4d": {"electrons_per_atom": 9.3, "centre_eV": -3.6, "lower_mark_eV": -5.1, "upper_mark_eV": -2.0}, "Ge 4s": {"electrons_per_atom": 1.6, "centre_eV": -8.71, "lower_mark_eV": -9.9, "upper_mark_eV": -2.3}, "Ge 4p": {"electrons_per_atom": 3.0, "centre_eV": -3.06, "lower_mark_eV": -5.3, "upper_mark_eV": -0.5}, "P 3p": {"electrons_per_atom": 3.9, "centre_eV": -3.53, "lower_mark_eV": -6.0, "upper_mark_eV": -0.7}}, "states_at_the_fermi_level_per_eV_per_atom": 0.41, "mean_states_per_eV_per_atom_in_ranges_from_the_fermi_level": {"−1.5 to 0 eV": 0.5, "−0.3 to 0 eV": 0.43, "0 to 0.3 eV": 0.43, "0 to 1.5 eV": 0.38}, "shares_at_the_fermi_level_percent": {"Ge 4p": 40, "Pd 4d": 26, "Sr 4d": 17, "P 3p": 7, "Ge 4s": 3, "the rest": 7}, "states_at_the_fermi_level_per_eV_per_atom_of_its_element": {"Sr 4d": 0.36, "Pd 4d": 0.27, "Ge 4s": 0.047, "Ge 4p": 0.54, "P 3p": 0.29}}, "ground_state": {"method": "r²SCAN", "program": "our DFT code", "energy_above_hull_meV_per_atom": 50, "magnetic_order": "none"}, "notes_on_the_results": {"notes": ["Within 1.5 eV of the Fermi level the density of states, per eV and atom and averaged over about 0.1 eV, is highest (0.59) at −0.80 eV. Within 1.5 eV of the Fermi level it is lowest (0.26) at +1.40 eV."]}, "run_times": {"this_property": ["Our DFT code, r²SCAN single point with density of states, 2 runs (10 atoms, 256 k-points, 1,575-point k-mesh for the density of states): 34 to 38 s each on 16 vCPUs (AMD EPYC).", "Of these, the runs added for the analysis of the shells (methods run: r²SCAN) used 9.1 vCPU-minutes.", "Of these, the runs added for the analysis of the Fermi level (methods run: r²SCAN) used 10 vCPU-minutes.", "A calculation may also rest on runs that weren't added for it."]}}